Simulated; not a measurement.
{"formula": "K3MnO4", "space_group": "P2_13", "property": "refractive index and optical absorption", "method": {"name": "r²SCAN+U by independent particles, moved to HSE06's gap, without excitons, local fields, phonons or spin–orbit coupling", "program": "dft", "known_error": "We have no test on magnets, and in our tests on 54 other crystals with direct gaps over 1.2 eV, it missed the refractive index measured below the gap by 3% on average."}, "notes": ["In a magnet one shift for all transitions is crude, and those within an ion's own shell, which colour many such crystals, are missing.", "The onsets share the error of HSE06's gap. In our tests on 44 magnetic insulators of 3d metals, HSE06 missed the measured gap, mostly an edge of absorption, by 0.7 eV on average, and was usually too wide.", "Coordinates of k are in the reciprocal axes of the conventional cell.", "The remaining notes are on the crystal's structure and ground state.", "In our tests on oxides, the gap in r²SCAN with a U missed measured ones by 0.5 eV on average, and was about as often too wide as too narrow.", "r²SCAN+U can choose the wrong magnetic order, or give one to a crystal that really has none."], "caution": "The crystal's structure or ground state is in some doubt; see the notes after the results.", "values": {"refractive_index_at_long_wavelengths": 1.75, "electronic_permittivity": 3.06, "refractive_index_at_589_nm": 1.79, "abbe_number": 23, "onset_of_direct_absorption_at_1_per_μm_eV": 3.79, "onset_above_band_gap_eV": 0.06, "onset_of_direct_absorption_at_10_per_μm_eV": 3.87, "direct_absorption_at_589_nm_per_μm": 0, "efficiency_of_an_ideal_solar_cell_0.5_μm_thick_by_direct_absorption_percent": 0.3}, "structure": {"cell": {"a": 8.208}, "sites": [["K", "4a", 0.0133, 0.0133, 0.0133], ["K", "4a", 0.5357, 0.5357, 0.5357], ["K", "4a", 0.7851, 0.7851, 0.7851], ["Mn", "4a", 0.2359, 0.2359, 0.2359], ["O", "4a", 0.3536, 0.3536, 0.3536], ["O", "12b", 0.0362, 0.2515, 0.289]], "relaxed_in": "r²SCAN+U (U = 1.7 eV on Mn)", "starting_structure": "a calculated one from the Materials Cloud three-dimensional crystals database, as copied in the data set Massive Atomic Diversity"}, "ground_state": {"method": "r²SCAN+U", "program": "dft", "energy_above_hull_meV_per_atom": 19, "magnetic_order": "ferromagnetic", "kind_of_order_is_decided_in_this_method": false}, "notes_on_the_results": {"notes": ["Every transition is moved up by 1.44 eV, which makes the least direct gap 3.79 eV, as in HSE06. The band gap in HSE06 is 3.74 eV, and without phonons nothing is absorbed between the two.", "The transition across r²SCAN+U's least direct gap, at a point near k = (0.07, 0, 0), is weak: its Kane energy 2|p|²/m is 0.15 eV, as a mean over polarisations. Several states lie at each end, and the Kane energy is summed over those at one end. The first transition at that point whose mean Kane energy is 1 eV or more lies 1.67 eV higher. But absorption is strong just above that gap, so the transition across the least direct gap doesn't describe the edge.", "Up to 11 eV, the mean ε₂, smoothed by 0.1 eV, has 5 peaks, of which the lowest in energy and the most prominent are 1.5 at 4.0 eV, 2.9 at 6.8 eV, 5.6 at 7.6 eV and 5.6 at 8.6 eV.", "The remaining notes are on the crystal's structure and ground state.", "The crystal lies 19 meV per atom above another structure of this formula, one built by analogy with a form of K₃CrO₄, in space group Pnma.", "The magnetic order is undecided, since the lowest states are too close to rank with confidence.", "The gap depends on the order: in r²SCAN+U and on the same k-points, another state, with opposed spins and no net moment, has a gap that is 0.12 eV wider."]}, "run_times": {"this_property": ["HSE06 single point with band energies (32 atoms, 3×3×3 k-mesh, bands at 5 k-points, spin-polarised): 92 s on 32 vCPUs (AMD EPYC).", "r²SCAN+U single point with independent-particle optics (32 atoms, 5×5×5 k-mesh, 267 bands, k·p interpolation between the k-points, spin-polarised): 77 s on 16 vCPUs (AMD EPYC).", "r²SCAN+U single point with independent-particle optics (32 atoms, 5×5×5 k-mesh, 1 k-point for the optics, 69 empty bands, spin-polarised): 70 s on 16 vCPUs (AMD EPYC).", "Together these used 88 vCPU-minutes."]}}